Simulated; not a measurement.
{"formula": "BaCr2O4", "space_group": "Pmmn", "property": "electric field gradients and quadrupole couplings", "method": {"name": "r²SCAN+U (U = 1 eV on Cr)", "program": "dft", "known_error": "In our tests on 74 crystals, none a known magnet or with a U, 83 quadrupole couplings lay typically 10% from the measured ones, but small ones can be far off, and in four salts with nearly degenerate d orbitals Fe's Mössbauer splittings were mostly 1.6 to 3 times too large."}, "notes": ["The gradients are for atoms at rest. Vzz is the tensor's principal value of largest size. A coupling is the size of eQVzz/h, for the isotope's tabulated quadrupole moment Q (Stone, IAEA, INDC(NDS)-0833, 2021). A site's number counts its element's sites in the structure's order.", "The remaining notes are on the crystal's structure and ground state.", "In our tests on oxides, the gap in r²SCAN with a U missed measured ones by 0.5 eV on average, and was about as often too wide as too narrow.", "r²SCAN+U can choose the wrong magnetic order, or give one to a crystal that really has none."], "caution": "The crystal's structure or ground state is in some doubt; see the notes after the results.", "structure": {"origin_choice": 2, "cell": {"a": 5.926, "b": 12.321, "c": 5.171}, "sites": [["Ba", "2a", 0.25, 0.25, 0.1323], ["Ba", "2b", 0.25, 0.75, 0.4437], ["Cr", "4c", 0, 0, 0], ["Cr", "4e", 0.25, 0.0052, 0.5022], ["O", "4e", 0.25, 0.086, 0.8311], ["O", "4e", 0.25, 0.5803, 0.1685], ["O", "8g", -0.0029, 0.0871, 0.3335]], "relaxed_in": "r²SCAN+U (U = 1 eV on Cr)", "starting_structure": "a measured one from the Crystallography Open Database"}, "values": {"sites": {"Ba1": {"Vzz_1e21_V_per_m2": -33.1, "asymmetry": 0.28, "isotope": "137Ba", "quadrupole_coupling_size_MHz": 189, "highest_NQR_line_MHz": 95.7}, "Ba2": {"Vzz_1e21_V_per_m2": -35.3, "asymmetry": 0.35, "isotope": "137Ba", "quadrupole_coupling_size_MHz": 201, "highest_NQR_line_MHz": 103}, "Cr1": {"Vzz_1e21_V_per_m2": -2.49, "asymmetry": 0.72, "isotope": "53Cr", "quadrupole_coupling_size_MHz": 9.04, "highest_NQR_line_MHz": 4.89}, "Cr2": {"Vzz_1e21_V_per_m2": -1.75, "asymmetry": 0.56, "isotope": "53Cr", "quadrupole_coupling_size_MHz": 6.34, "highest_NQR_line_MHz": 3.33}, "O1": {"Vzz_1e21_V_per_m2": -1.87, "asymmetry": 0.08, "Vzz_axis": "at 48° to its shortest bond (to Cr)", "isotope": "17O", "quadrupole_coupling_size_MHz": 1.16, "highest_NQR_line_MHz": 0.347}, "O2": {"Vzz_1e21_V_per_m2": -2.09, "asymmetry": 0.33, "Vzz_axis": "at 52° to its shortest bond (to Cr)", "isotope": "17O", "quadrupole_coupling_size_MHz": 1.29, "highest_NQR_line_MHz": 0.38}, "O3": {"Vzz_1e21_V_per_m2": -1.09, "asymmetry": 0.33, "isotope": "17O", "quadrupole_coupling_size_MHz": 0.676, "highest_NQR_line_MHz": 0.199}}}, "ground_state": {"method": "r²SCAN+U", "program": "dft", "energy_above_hull_meV_per_atom": 0, "magnetic_order": "antiferromagnetic"}, "notes_on_the_results": {"notes": ["By Löwdin's projections, O1's p orbital along the axis of Vzz holds 1.70 electrons, and the two across it 1.67 each on average; O2's p orbital along the axis of Vzz holds 1.70 electrons, and the two across it 1.67 each on average; O3's p orbital along the axis of Vzz holds 1.69 electrons, and the two across it 1.67 each on average. These counts move charge from anions to cations, so they compare only between sites with like neighbours, and to about 0.03 electron. In our tests an imbalance of under 0.2 electron followed the gradient poorly.", "The gradients are those of the magnetic state, whose order, uneven filling of the orbitals or slight distortion can give a site a gradient or an asymmetry that the structure's symmetry forbids. Where it makes a site's atoms differ, the largest is given. Vzz runs from −1.09 to −1.06 at O3. An NQR line leaves out the hyperfine field of that order, which would split it.", "The remaining notes are on the crystal's structure and ground state.", "In its magnetic order, a distortion shifts atoms by up to 0.05 Å, which is averaged out in the structure that is given."]}, "run_times": {"this_property": ["r²SCAN+U single point with electric field gradients (28 atoms, 120 k-points, spin-polarised): 70 s on 16 vCPUs (AMD EPYC).", "r²SCAN+U single point (28 atoms, 120 k-points, spin-polarised): 1.7 min on 16 vCPUs (AMD EPYC).", "Together these used 46 vCPU-minutes."]}}